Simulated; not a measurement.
{"formula": "Y2Fe2Rh2IrB4", "space_group": "Fmmm", "property": "electric field gradients and quadrupole couplings", "method": {"name": "r²SCAN", "program": "dft", "known_error": "These runs use the DFT code's usual PAW data, as the ground state did."}, "notes": ["The gradients are for atoms at rest. Vzz is the tensor's principal value of largest size. A coupling is the size of eQVzz/h, for the isotope's tabulated quadrupole moment Q (Stone, IAEA, INDC(NDS)-0833, 2021).", "Spin–orbit coupling is left out, which can move the gradients at and beside Ir. In our tests it moved some heavy elements' by next to nothing, and Bi's in Bi₂Se₃ by over half.", "The gradients are those of the magnetic state, whose order, uneven filling of the orbitals or slight distortion can give a site a gradient or an asymmetry that the structure's symmetry forbids. Where it makes a site's atoms differ, the largest is given. An NQR line leaves out the hyperfine field of that order, which would split it.", "The remaining notes are on the crystal's structure and ground state.", "r²SCAN puts the magnetic metals Cr, Fe and Co too low in energy beside many of their compounds, so one that has been made can seem unstable, most of all where that element is among its competing phases.", "r²SCAN can give a metal moments that are too large, or that the real one lacks, and can choose the wrong order."], "caution": "Some of these results are doubtful; see the notes after them.", "structure": {"cell": {"a": 5.294, "b": 9.668, "c": 11.393}, "sites": [["Y", "8i", 0, 0, 0.3574], ["Fe", "8e", 0.25, 0.25, 0], ["Rh", "8f", 0.25, 0.25, 0.25], ["Ir", "4a", 0, 0, 0], ["B", "16m", 0, 0.1638, 0.1264]], "relaxed_in": "r²SCAN", "starting_structure": "a calculated one from the Open Quantum Materials Database"}, "values": {"sites": {"Y": {"Vzz_1e21_V_per_m2": 7.25, "asymmetry": 0.87}, "Fe": {"Vzz_1e21_V_per_m2": -7.54, "asymmetry": 0.25}, "Rh": {"Vzz_1e21_V_per_m2": -9.47, "asymmetry": 0.98}, "Ir": {"Vzz_1e21_V_per_m2": 16.4, "asymmetry": 0.24, "Vzz_axis": "along a", "isotope": "191Ir", "quadrupole_coupling_size_MHz": 323, "highest_NQR_line_MHz": 163}, "B": {"Vzz_1e21_V_per_m2": 0.79, "asymmetry": 0.95, "isotope": "11B", "quadrupole_coupling_size_MHz": 0.774, "highest_NQR_line_MHz": 0.442}}}, "ground_state": {"method": "r²SCAN", "program": "dft", "energy_above_hull_meV_per_atom": 60, "magnetic_order": "antiferromagnetic"}, "notes_on_the_results": {"notes": ["By Löwdin's projections in the DFT code, Ir's d orbitals hold 7.84 electrons, and dxy + dx²−y² − (dxz + dyz)/2 − dz² is −0.31, with z along the axis of Vzz. These counts move charge from anions to cations, so they compare only between sites with like neighbours, and to about 0.03 electron. A positive imbalance makes Vzz more positive, but uneven p orbitals, which aren't counted, often outweigh it.", "The gradient at Ir is less sure than the known error says.", "At Y, Fe, Rh and B, a coarser mesh of k-points may change the gradient by up to a quarter, or by 0.04 × 10²¹ V/m² where it is small.", "Where the asymmetry is near 1, Vzz's sign and axis say little."]}, "run_times": {"this_property": ["r²SCAN single point with electric field gradients (22 atoms, 800 k-points, spin-polarised): 2.9 min on 16 vCPUs (Intel Xeon).", "r²SCAN single point with electric field gradients on a coarser k-mesh as a check (22 atoms, 375 k-points, spin-polarised): 87 s on 16 vCPUs (Intel Xeon).", "r²SCAN single point (22 atoms, 384 k-points, spin-polarised): 58 s on 16 vCPUs (Intel Xeon).", "Together these used 85 vCPU-minutes."]}}